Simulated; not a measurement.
{"material": "amorphous SiO₂/largely crystalline HfO₂ with an oxide layer of 50% Ag and 50% Ba", "family": "dipole layers between amorphous silica and largely crystalline hafnia", "design": {"dopant": "Ag", "codopant": "Ba", "share": 50}, "added_cations_1e14_per_cm2": {"Ag": 3.63, "Ba": 3.63}, "method": "Learned potentials made this structure. NEP89 quenched the two films, and PET-MAD relaxed them, and then, with every mass set to 25 u, melted the middle of the stack at 5000 K, held it at 3200 K for 4.5 ps, cooled it to 1400 K in 9 ps and then to 100 K, and relaxed it. r²SCAN at 500 eV (PAW, Γ point, dipole correction) then relaxed it for up to 12 steps, towards 0.12 eV/Å. Atoms tagged 0 stayed where the potentials put them, and those tagged 2 moved as one body. The undoped stacks' and crystalline oxides' values were calculated beforehand in the DFT code, with the same PAW files. A threshold shift is the vacuum step of a blank, which is the same stack with a layer of HfO₂, less this stack's.", "check_against_measurements": "This method missed its check: for six elements, differences between mean shifts were 0.32 V off, where 0.25 was allowed and predicting no change gives 0.44. That supports a large change's direction, and not its size. The other quantities are unchecked. No measured shift was compared for Ag. No measured shift was compared for Ba.", "limits": "There is no silicon channel, gate metal or fixed charge, and the layer was put at the interface by hand. The potentials have no explicit long-range electrostatics. PET-MAD's energies favour large dipoles more than r²SCAN's do, so it probably exaggerates differences between layers. The slab's free faces can set its gap. The melt's height is fixed by an assumed volume for each oxide, which the added thickness mostly repeats.", "note": "This is one small glass. Its step scatters from glass to glass by 0.6 to 1.2 V, depending on the layer, so only the mean of many is a prediction. A state's shares are as the DFT code divides it among the atoms, and another division would give other shares.", "zero_of_the_shifts": "The blank only adds HfO₂ to HfO₂, which should shift nothing, yet its vacuum step lies 0.26 ± 0.05 V from that of the stack with no layer, for an unknown cause. So the zero of these shifts is unsure by about that much, and those from the blank were mostly more negative than the measured ones.", "threshold_shift_of_all_cells_V": {"mean": -1.157, "standard_error": 0.089, "cells": 121, "mean_from_the_stack_with_no_layer": -0.899}, "r2SCAN": {"vacuum_step_hafnia_less_silica_eV": -0.5, "slab_gap_eV": 2.275, "highest_filled_state_shares": {"O": 0.52, "Si": 0.0, "Hf": 0.01, "Ag": 0.45, "Ba": 0.03}, "lowest_empty_state_shares": {"O": 0.35, "Si": 0.02, "Hf": 0.03, "Ag": 0.54, "Ba": 0.06}, "threshold_shift_V": -0.729, "largest_force_left_eV_per_angstrom": 0.105, "dopants": {"Ag": {"effective_coordination_number": 2.31, "oxygen_bond_angstrom": 2.188, "share_of_its_oxygens_on_Si": 0.29, "share_of_its_oxygens_on_Hf": 0.57}, "Ba": {"effective_coordination_number": 5.34, "oxygen_bond_angstrom": 2.697, "share_of_its_oxygens_on_Si": 0.3, "share_of_its_oxygens_on_Hf": 0.65}}, "Si_O_Si_bridges": 46, "oxygens_on_one_Si": 4, "O_O_bonds": 0}, "structure_from_the_learned_potentials": {"cell_angstrom": [10.5, 10.5, 29.0], "elements": "O Si O O Si Si O O O O O Si O Si O Si O O Si O O O O Si Si O Si O Si O Si O O O Si Si O O Si O O O Si O Si O Si Si Si O O O Si Si O O O Si O O O O O O O Si O O O O O O O O O Hf Hf O O O O O O O O Hf O O O O O O O Hf O O O O O O Hf Hf O O O O Hf O Hf Hf O O O Hf Hf O O O O Hf O O O Hf O Hf O O O Hf Hf Hf O Hf O Hf O Hf Hf Hf Hf O O Hf O Ag Ag Ba Ba O O Ag Ba Ag Ba O O O", "tags": "10000011001001100010110110111100101010111001000100110000111000100000101021221112222212211222121221111221111112211112122111212222222222111122111111111111111111", "positions_angstrom": [[8.419, 9.406, 9.551], [5.124, 1.172, 6.144], [5.323, 3.706, 8.482], [8.865, 1.651, 5.847], [7.66, 2.62, 6.366], [10.136, 1.412, 6.817], [7.802, 1.167, 12.565], [3.888, 0.421, 10.271], [8.237, 4.099, 6.114], [4.528, 6.225, 8.488], [2.806, 7.744, 12.326], [8.641, 9.618, 7.974], [7.549, 8.554, 5.123], [4.624, 1.507, 11.172], [3.544, 2.634, 11.596], [0.167, 6.698, 8.508], [8.772, 8.165, 7.272], [3.753, 8.69, 8.949], [2.909, 10.0, 9.37], [9.89, 0.076, 7.696], [9.988, 4.173, 10.056], [6.352, 9.685, 14.027], [0.75, 8.021, 7.712], [9.807, 7.288, 11.493], [1.818, 8.986, 12.012], [2.434, 0.303, 8.008], [7.349, 8.618, 10.474], [8.239, 7.686, 11.476], [2.402, 3.438, 10.788], [3.201, 4.427, 9.824], [5.025, 7.752, 8.533], [9.002, 6.321, 5.304], [5.926, 1.958, 10.266], [10.246, 2.674, 7.846], [9.259, 1.576, 11.923], [6.013, 2.256, 8.679], [0.281, 8.302, 12.275], [3.163, 4.462, 7.085], [10.365, 2.688, 9.462], [1.42, 4.227, 11.845], [6.556, 9.674, 11.378], [3.552, 1.296, 5.764], [1.809, 5.321, 6.783], [2.133, 10.136, 13.11], [9.44, 5.14, 6.332], [1.423, 5.681, 8.336], [2.34, 0.419, 6.398], [10.298, 4.364, 11.64], [8.935, 7.883, 5.664], [7.305, 10.165, 7.25], [1.778, 9.509, 10.44], [9.423, 3.191, 12.358], [4.047, 4.688, 8.477], [1.264, 8.144, 6.163], [5.156, 1.198, 7.782], [0.493, 4.634, 6.062], [6.253, 7.831, 9.604], [6.578, 0.084, 12.716], [9.414, 1.636, 10.29], [9.471, 5.82, 7.81], [0.996, 1.225, 5.992], [10.416, 8.448, 5.259], [9.9, 5.817, 12.247], [2.024, 6.709, 5.916], [6.22, 2.295, 5.654], [6.49, 9.203, 6.201], [7.465, 2.416, 7.97], [5.609, 8.139, 7.057], [10.324, 7.098, 9.997], [2.268, 9.375, 5.876], [1.42, 2.455, 9.927], [5.518, 10.246, 5.467], [4.429, 5.092, 23.827], [2.737, 7.544, 18.986], [6.913, 10.34, 22.06], [8.388, 3.341, 23.447], [4.446, 6.676, 19.655], [0.411, 8.631, 20.268], [5.81, 0.096, 18.159], [1.663, 3.338, 22.061], [4.431, 8.59, 23.824], [6.91, 3.342, 22.064], [9.635, 3.349, 21.859], [4.431, 1.591, 23.824], [10.342, 4.759, 15.821], [5.798, 5.092, 22.354], [4.388, 10.343, 21.867], [5.227, 1.028, 12.605], [2.847, 4.537, 15.599], [1.663, 6.838, 22.063], [1.989, 1.586, 23.874], [9.683, 1.593, 23.813], [5.109, 3.099, 18.029], [0.55, 5.088, 22.346], [10.438, 7.351, 17.749], [7.243, 8.592, 23.875], [1.988, 5.085, 23.876], [3.106, 5.094, 19.431], [2.061, 1.409, 16.417], [0.048, 10.314, 18.092], [9.5, 10.219, 19.853], [0.553, 8.587, 22.344], [4.384, 6.843, 21.869], [5.662, 1.693, 20.232], [5.702, 7.03, 18.112], [0.228, 5.065, 20.098], [4.218, 3.52, 19.745], [0.704, 2.48, 14.499], [0.786, 0.508, 14.408], [0.553, 1.587, 22.343], [7.244, 1.59, 23.874], [0.414, 1.46, 20.199], [5.312, 8.703, 20.107], [4.433, 0.109, 19.735], [9.853, 3.228, 19.648], [1.989, 8.589, 23.875], [5.577, 5.048, 20.259], [6.912, 6.84, 22.065], [1.666, 10.338, 22.058], [1.297, 3.473, 16.109], [8.141, 8.86, 19.489], [0.951, 8.865, 15.395], [9.682, 5.093, 23.82], [6.894, 2.18, 18.405], [9.683, 8.589, 23.815], [8.389, 6.839, 23.448], [4.383, 3.346, 21.869], [9.636, 6.842, 21.859], [7.241, 5.09, 23.877], [3.134, 3.337, 23.453], [8.389, 10.339, 23.445], [5.8, 1.59, 22.353], [9.639, 10.341, 21.859], [3.135, 10.337, 23.45], [7.934, 8.533, 16.721], [6.647, 8.773, 18.281], [3.085, 10.184, 18.347], [0.913, 6.918, 19.386], [3.135, 6.837, 23.453], [5.801, 8.591, 22.352], [1.654, 1.121, 18.393], [3.074, 1.797, 19.698], [0.658, 2.981, 18.075], [9.866, 9.15, 16.613], [7.072, 1.923, 16.51], [4.556, 8.52, 13.225], [6.725, 7.508, 14.605], [1.519, 6.442, 14.314], [8.201, 5.854, 17.254], [8.462, 1.378, 19.496], [9.606, 0.212, 15.41], [4.869, 5.057, 15.422], [4.736, 1.271, 15.839], [2.382, 8.538, 17.005], [8.458, 3.182, 14.876], [8.214, 3.75, 18.665], [6.871, 5.45, 15.118], [10.318, 0.664, 12.633]]}, "structure_after_r2SCAN": {"cell_angstrom": [10.5, 10.5, 29.0], "elements": "O Si O O Si Si O O O O O Si O Si O Si O O Si O O O O Si Si O Si O Si O Si O O O Si Si O O Si O O O Si O Si O Si Si Si O O O Si Si O O O Si O O O O O O O Si O O O O O O O O O Hf Hf O O O O O O O O Hf O O O O O O O Hf O O O O O O Hf Hf O O O O Hf O Hf Hf O O O Hf Hf O O O O Hf O O O Hf O Hf O O O Hf Hf Hf O Hf O Hf O Hf Hf Hf Hf O O Hf O Ag Ag Ba Ba O O Ag Ba Ag Ba O O O", "tags": "10000011001001100010110110111100101010111001000100110000111000100000101021221112222212211222121221111221111112211112122111212222222222111122111111111111111111", "positions_angstrom": [[8.396, 9.428, 9.548], [5.124, 1.172, 6.144], [5.323, 3.706, 8.482], [8.865, 1.651, 5.847], [7.66, 2.62, 6.366], [10.136, 1.412, 6.817], [7.811, 1.207, 12.541], [3.894, 0.412, 10.263], [8.237, 4.099, 6.114], [4.528, 6.225, 8.488], [2.838, 7.837, 12.265], [8.641, 9.618, 7.974], [7.549, 8.554, 5.123], [4.622, 1.503, 11.164], [3.545, 2.636, 11.57], [0.167, 6.698, 8.508], [8.772, 8.165, 7.272], [3.753, 8.69, 8.949], [2.909, 10.002, 9.362], [9.89, 0.076, 7.696], [10.016, 4.208, 10.026], [6.378, 9.814, 14.091], [0.75, 8.021, 7.712], [9.825, 7.326, 11.488], [1.825, 9.058, 11.957], [2.434, 0.303, 8.008], [7.342, 8.635, 10.49], [8.25, 7.696, 11.461], [2.4, 3.44, 10.773], [3.197, 4.433, 9.81], [5.025, 7.752, 8.533], [9.002, 6.321, 5.304], [5.925, 1.948, 10.257], [10.246, 2.674, 7.846], [9.263, 1.624, 11.906], [6.013, 2.256, 8.679], [0.294, 8.359, 12.25], [3.163, 4.462, 7.085], [10.367, 2.707, 9.461], [1.437, 4.258, 11.812], [6.564, 9.669, 11.429], [3.552, 1.296, 5.764], [1.809, 5.321, 6.783], [2.199, 10.26, 12.966], [9.44, 5.14, 6.332], [1.423, 5.681, 8.336], [2.34, 0.419, 6.398], [10.323, 4.405, 11.614], [8.935, 7.883, 5.664], [7.305, 10.165, 7.25], [1.735, 9.535, 10.376], [9.416, 3.245, 12.304], [4.047, 4.688, 8.477], [1.264, 8.144, 6.163], [5.156, 1.198, 7.782], [0.493, 4.634, 6.062], [6.245, 7.856, 9.61], [6.595, 0.134, 12.73], [9.393, 1.67, 10.266], [9.471, 5.82, 7.81], [0.996, 1.225, 5.992], [10.416, 8.448, 5.259], [9.931, 5.854, 12.23], [2.024, 6.709, 5.916], [6.22, 2.295, 5.654], [6.49, 9.203, 6.201], [7.465, 2.416, 7.97], [5.609, 8.139, 7.057], [10.324, 7.122, 9.984], [2.268, 9.375, 5.876], [1.42, 2.456, 9.914], [5.518, 10.246, 5.467], [4.739, 5.318, 23.706], [3.095, 7.835, 18.869], [7.224, 10.567, 21.938], [8.698, 3.568, 23.325], [4.77, 6.926, 19.55], [0.751, 8.837, 20.144], [6.157, 0.319, 18.078], [1.974, 3.564, 21.94], [4.741, 8.816, 23.703], [7.221, 3.569, 21.943], [9.946, 3.576, 21.738], [4.742, 1.817, 23.703], [10.505, 4.95, 15.71], [6.109, 5.318, 22.233], [4.699, 10.57, 21.746], [5.233, 1.05, 12.593], [2.981, 4.728, 15.491], [1.974, 7.064, 21.942], [2.299, 1.812, 23.753], [9.994, 1.82, 23.692], [5.374, 3.309, 17.932], [0.86, 5.315, 22.225], [10.804, 7.52, 17.646], [7.553, 8.819, 23.754], [2.298, 5.312, 23.755], [3.372, 5.363, 19.341], [2.233, 1.596, 16.233], [0.402, 10.501, 17.993], [9.835, 10.434, 19.741], [0.863, 8.814, 22.222], [4.695, 7.07, 21.747], [5.959, 1.915, 20.114], [6.035, 7.254, 18.01], [0.532, 5.276, 19.966], [4.476, 3.77, 19.638], [0.802, 2.671, 14.342], [0.943, 0.694, 14.331], [0.864, 1.814, 22.222], [7.554, 1.817, 23.753], [0.734, 1.679, 20.074], [5.641, 8.934, 19.99], [4.741, 0.348, 19.609], [10.147, 3.442, 19.54], [2.299, 8.816, 23.753], [5.864, 5.266, 20.129], [7.223, 7.067, 21.943], [1.976, 10.565, 21.937], [1.45, 3.63, 15.953], [8.496, 9.067, 19.357], [1.222, 9.068, 15.31], [9.992, 5.32, 23.699], [7.186, 2.402, 18.307], [9.994, 8.816, 23.694], [8.7, 7.066, 23.326], [4.694, 3.573, 21.748], [9.946, 7.069, 21.738], [7.552, 5.317, 23.756], [3.444, 3.564, 23.332], [8.7, 10.566, 23.323], [6.111, 1.817, 22.231], [9.949, 10.568, 21.738], [3.446, 10.564, 23.329], [8.23, 8.701, 16.623], [6.972, 8.994, 18.185], [3.474, 10.507, 18.095], [1.292, 7.116, 19.286], [3.446, 7.064, 23.332], [6.112, 8.818, 22.231], [1.944, 1.351, 18.26], [3.367, 2.015, 19.589], [0.931, 3.181, 17.944], [10.168, 9.318, 16.557], [7.33, 2.13, 16.417], [4.506, 8.63, 13.34], [6.765, 7.692, 14.656], [1.619, 6.609, 14.309], [8.502, 6.074, 17.241], [8.783, 1.581, 19.354], [9.821, 0.362, 15.373], [5.012, 5.276, 15.391], [4.949, 1.361, 15.869], [2.811, 8.75, 16.815], [8.538, 3.487, 14.778], [8.499, 3.965, 18.577], [7.04, 5.662, 15.124], [10.358, 0.75, 12.596]]}, "run_times": ["melt and quench of 2 cells with the learned potential PET-MAD, 64 runs (158 atoms): 1,926 to 5,491 s each on 4 vCPUs (AMD EPYC, Intel Xeon).", "r²SCAN relaxation, 122 runs (158 atoms): 113 to 1,238 s each on 16 vCPUs (AMD EPYC, Intel Xeon).", "HSE06 single point, 3 runs (158 atoms): 436 to 869 s each on 16 vCPUs (AMD EPYC, Intel Xeon)."]}